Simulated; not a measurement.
{"formula": "Zr4TaFe5", "space_group": "P4/mmm", "property": "magnetocrystalline anisotropy and orbital moments", "method": {"name": "r²SCAN with spin–orbit coupling, in the projected form, by second variation, summed by tetrahedra", "program": "dft", "known_error": "On 20 ferromagnetic metals in our tests, given their measured structures and orders, it had the measured easy direction for 16 and the anisotropy constant within a factor of two for 10, but another order can reverse its sign. r²SCAN has no unique form for spins that can tilt. On 60 random magnets with small cells, in the DFT code but with smearing, older PAW data and coarser k-meshes, the spin–orbit part in its multicollinear form, which we trust less, differed from the projected form's by a median of 21%, and had the other sign for 6. In the projected form, second variation came within 10% of self-consistent runs for 56 of the 58 of those that had both."}, "notes": ["In the calculated order, spins are parallel out to 2.90 Å, and opposed in half of the Fe1–Fe1 pairs at 3.14 Å and in half of the Fe2–Fe2 pairs at 3.14 Å. An element's sites are numbered as they come in the structure. The real crystal's pattern can be another.", "With so heavy an element, second variation can be a third off a self-consistent result.", "The anisotropy is for 0 K, and includes the dipolar energy. We haven't tested the orbital moments against measurements.", "The remaining notes are on the crystal's structure and ground state.", "r²SCAN puts the magnetic metals Cr, Fe and Co too low in energy beside many of their compounds, so one that has been made can seem unstable, most of all where that element is among its competing phases.", "r²SCAN can give a metal moments that are too large, or that the real one lacks, and can choose the wrong order."], "caution": "The crystal's structure or ground state is in some doubt; see the notes after the results.", "values": {"anisotropy_constant_MJ_per_m3": 1.03, "anisotropy_energy_meV_per_magnetic_atom": 0.2, "easy_axis": "b", "hard_axis": "a", "direction_is_clear_of_the_k_point_error": true, "orbital_moments_μB": {"spins along b": {"Fe1": 0.024, "Fe2": 0.037, "Fe3": 0.02}, "spins along c": {"Fe1": 0.023, "Fe2": 0.028, "Fe3": 0.021}}}, "structure": {"cell": {"a": 3.14, "c": 15.961}, "sites": [["Zr", "2g", 0, 0, 0.1978], ["Zr", "2g", 0, 0, 0.3991], ["Ta", "1a", 0, 0, 0], ["Fe", "1d", 0.5, 0.5, 0.5], ["Fe", "2h", 0.5, 0.5, 0.091], ["Fe", "2h", 0.5, 0.5, 0.2969]], "relaxed_in": "r²SCAN", "starting_structure": "a guess, made by putting other elements into a known structure and scaling its cell"}, "ground_state": {"method": "r²SCAN", "program": "dft", "energy_above_hull_meV_per_atom": 120, "magnetic_order": "antiferromagnetic"}, "notes_on_the_results": {"notes": ["Spin–orbit coupling is added to the collinear state by second variation. In r²SCAN the spin moments within atomic spheres are Fe1 ±1.46, Fe2 ±1.51, Fe3 ±1.45 μB.", "The easiest direction is b. Spins along c cost 0.203 meV per magnetic atom more, and along a, the hardest, 0.212. The barrier between the first two is K = 1.03 MJ/m³, to within about 0.06 from the k-points and how they are summed. The order has less symmetry than the crystal, and this is for the domain whose spins are reversed by the shortest step along b and kept by that along a.", "In meV per magnetic atom, the energy along c less that along b is made of +0.223 from spin–orbit coupling in second variation with smearing, −0.003 from removing the smearing and −0.017 from the dipolar fields between the atoms (without a sample's shape). Half the change in each element's spin–orbit energy is Zr +0.047, Ta +0.210, Fe −0.033. That splits what two elements cause together equally between them, and would add up to the first part if second order were exact.", "Orbital moments are means over a site's atoms, projected on orthogonalised (Löwdin) atomic orbitals, in second variation, and positive where parallel to the atom's spin.", "The dipolar part is summed over the spin density of the run without spin–orbit coupling. It leaves out each atom's field on itself, taking an atom to be all the points that lie nearest to it. With touching spheres as the atoms, it would be −0.015 meV per magnetic atom, in place of −0.017.", "In its projected form, r²SCAN sees the spin density only along the direction that is being tested, so a tilt of the spins away from that direction has no exchange field.", "The finest k-mesh has 960 points. The directions' energies are summed on it by tetrahedra, which have no smearing but converge more slowly with the k-mesh. The density, the spin and orbital moments and the elements' shares have a Gaussian smearing of 0.1 eV. The PAW data and the cutoff, of 561 eV, are the defaults of the DFT code.", "The remaining notes are on the crystal's structure and ground state.", "In its magnetic order, a distortion strains the crystal by up to 1.0%, which is averaged out in the structure that is given."]}, "run_times": {"this_property": ["r²SCAN single point (20 atoms, 120 k-points, spin-polarised): 87 s on 8 vCPUs (Intel Xeon).", "NumPy and SciPy, dipolar sum over the spin density: 14 s on 8 vCPUs (Intel Xeon).", "r²SCAN single point with force-theorem magnetic anisotropy, continued from the converged state (20 atoms, 120 k-points, 960-point k-mesh for the non-self-consistent bands, spin-polarised): 14 min on 8 vCPUs (Intel Xeon).", "Together these used 2.1 vCPU-hours."]}}